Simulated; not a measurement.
{"formula": "In2O3", "space_group": "Ia-3", "property": "surface energy and band edges", "of": {"face": "(1 1 0)", "terminations": ["InO2, with In2O2 at 0.28 Å beneath it as cut", "In, with 3 O at 0.10 Å beneath it as cut"]}, "method": {"name": "r²SCAN on a slab, with HSE06 for the band edges that are marked so", "program": "dft", "known_error": "In our tests on ten faces, ionisation energies were on average 0.4 eV off in HSE06 and 0.8 in r²SCAN, and up to 1.1 and 1.7 too low (MgO), and seven faces' affinities 0.3 and 0.4 eV off on average, and up to 0.9 and 1.2; the surface energy is untested."}, "notes": ["The band edges are the crystal's own, and leave out the face's states in the gap, which either side may hold.", "The cut breaks 16.4 In–O (2.14 to 2.23 Å) bonds per nm², for the two new faces together.", "The slab's two sides differ, so its energy and stress are their means, and any pair of numbers is in the order of the terminations.", "The slab is bare and stoichiometric. A learned potential (PET-OMat) chose its cut and starting positions, from which r²SCAN relaxed it, with its middle held. A reconstruction may have been missed.", "The remaining notes are on the crystal's structure and ground state.", "The gap of an oxide of Zn, Cd, In or tetravalent Sn in r²SCAN is often half the real one."], "values": {"mean_surface_energy_J_per_m2": 1.34, "ionisation_energy_eV": [6.35, 6.33], "electron_affinity_eV": [4.69, 4.68], "ionisation_energy_hse06_eV": [6.97, 6.96], "electron_affinity_hse06_eV": [4.38, 4.36], "filled_surface_states_above_valence_top_eV": 0.32, "mean_tensile_surface_stress_averaged_over_directions_N_per_m": 1.3, "outer_atoms_move_out_from_slab_middle_A": [{"O": -0.02, "In": -0.24}, {"In": -0.31}]}, "measured": ["The measured ionisation energy is about 7 eV, on the (111) face, by photoelectron spectroscopy, on an epitaxial film (Hohmann et al., Journal of Physics: Condensed Matter, 2011).", "The measured electron affinity is 4.18 eV, on the (111) face, at room temperature, by photoemission, on a single crystal (Nazarzahdemoafi et al., arXiv:1510.08391, 2015).", "A measured value depends on the face, and on how clean and flat the surface was.", "Measured on In2O3 (Ia-3): electron affinity 4.5 eV.", "Measured on In2O3 (Ia-3): electron affinity 4.45 eV.", "Measured on In2O3 (Ia-3): ionisation energy 8.15 eV."], "structure": {"cell": {"a": 10.158}, "sites": [["In", "8a", 0, 0, 0], ["In", "24d", 0.2839, 0, 0.25], ["O", "48e", 0.0954, 0.1401, 0.6321]], "relaxed_in": "r²SCAN", "starting_structure": "a measured one from the Crystallography Open Database", "slab": {"atoms": 120, "thickness_A": 21.5, "surface_cell": {"a": 8.8, "b": 8.8, "gamma": 109.5}}}, "ground_state": {"method": "r²SCAN", "program": "dft", "energy_above_hull_meV_per_atom": 0, "magnetic_order": "none"}, "run_times": {"this_property": ["The learned potential PET-OMat, first guess at the structure, which DFT may not use (40 atoms): 11 s on 4 vCPUs (AMD EPYC).", "The learned potential PET-OMat, screening and relaxations of candidate slabs, 5 runs: from 9 s (at most 128 atoms) to 5.2 min (at most 200 atoms, 5 faces) on 16 vCPUs, summing to 15 min.", "r²SCAN relaxation in a fixed cell, 5 runs (cell with vacuum, 4 steps): from 3.0 min (80 atoms, 4 k-points) to 58 min (200 atoms, 2 k-points) on 16 vCPUs, summing to 1.9 h.", "r²SCAN relaxation in a fixed cell (320 atoms, 2 k-points, cell with vacuum, 4 steps): 70 min on 32 vCPUs (AMD EPYC).", "r²SCAN single point, 11 runs: from 13 s (40 atoms, 22 k-points) to 11 min (240 atoms, 4 k-points, cell with vacuum) on 16 vCPUs, summing to 34 min.", "r²SCAN single point (40 atoms, 36 k-points): 39 s on 4 vCPUs (AMD EPYC).", "r²SCAN single point (320 atoms, 2 k-points, cell with vacuum): 17 min on 32 vCPUs (AMD EPYC).", "r²SCAN single point with band energies, 2 runs (cell with vacuum): 5.0 min (240 atoms, 4 k-points, bands at 6 k-points) and 68 min (320 atoms, 2 k-points, bands at 9 k-points) on 32 vCPUs (AMD EPYC).", "r²SCAN single point with band energies (40 atoms, 3×3×3 k-mesh, bands at 1 k-point): 13 s on 4 vCPUs (AMD EPYC).", "r²SCAN single point with band energies (120 atoms, 9 k-points, bands at 20 k-points, cell with vacuum): 28 min on 16 vCPUs (Intel Xeon).", "HSE06 single point with band energies (40 atoms, 3×3×3 k-mesh, bands at 1 k-point): 1.7 min on 32 vCPUs (AMD EPYC).", "HSE06 single point, 2 runs (cell with vacuum): 10 min (160 atoms, 1 k-point) and 31 min (80 atoms, 4 k-points) on 16 vCPUs (AMD EPYC).", "HSE06 single point, out of memory (200 atoms, 2 k-points, cell with vacuum): 62 s on 16 vCPUs (AMD EPYC).", "Together these used 148 vCPU-hours.", "These runs were for 3 cuts of its faces together."]}}